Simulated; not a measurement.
{"title": "Selective deposition: binding and first reactions of BuCCH [1-hexyne] on methylated amorphous SiO₂ (a model of SiOCH), with 2.8 Si–CH₃ and 1.4 OH per nm²", "notation": "A star marks what is bound to the surface. ·H marks a molecule or ligand that has taken up a hydrogen.", "series": [{"series": "Selective deposition: BuCCH [1-hexyne] on each surface", "what_changes": "the surface"}, {"series": "Selective deposition: each inhibitor on methylated amorphous SiO₂ (a model of SiOCH), with 2.8 Si–CH₃ and 1.4 OH per nm²", "what_changes": "the inhibitor"}], "method": {"slab": "The slab was cut from a glass that the learned potential PET-MAD-S 1.6 quenched from the melt, and that r²SCAN+rVV10 relaxed to zero stress. Its lower part is held, and the cut bonds there are capped with H or OH. That potential chose which silanols to condense, and CH₃ then took the place of four of the six OH that were left. One OH lies in the open, and the other is sheltered, on a Si that also bears a CH₃. r²SCAN+rVV10 relaxed that, and found none of a learned potential's annealed forms lower. For this record DFT relaxed all but the 34 held atoms of the slab's 109 (Si₂₉C₄H₂₀O₅₆), in a periodic cell of 12.05 by 12.04 Å at 91° (1.45 nm²) that is 32.5 Å high.", "dft": "Plane-wave PAW DFT, with a cutoff of 540 eV (around which the plane waves fade out), the Γ point alone, Gaussian smearing of 0.01 eV and a dipole correction. Each gas is one molecule in a box, at the same cutoff. Structures were converged on r²SCAN+rVV10's own forces, to 0.03 eV/Å unless a doubt says otherwise, by our optimiser, in which a learned potential only chooses the next point. Each energy is then a single point with a search for lower electronic states, magnetic ones included. The values in HSE06-D3(BJ), optB88-vdW, rev-vdW-DF2 and ωB97M-V are such single points on r²SCAN+rVV10's structures, and not those methods' own minima or saddles.", "search_for_poses": "Poses of the whole molecule were proposed by the learned potential PET-MAD-S 1.6.0 and another learned potential, from 240 starts and by brief heating. DFT relaxed 7 of the lowest. The bound state is the lowest that stayed whole, of those and of the reactions' own starts, and a lower one may exist.", "search_for_reactions": "The sorts of reaction were chosen by rule, from the molecule's groups and the face's sites. Each was searched with the potential PET-MAD (PET-MAD-S 1.6, learned from r²SCAN without spin), with D3(BJ) added, from many docked starts at a few sites of each kind and from the lowest poses, by climbing from half-made bonds and by driving them. A second search with a learned potential proposed further paths. DFT followed the likeliest paths of the likeliest sorts, going by their tops and by how firmly their products are held. A product is its own path's, and a lower one may lie at another site. A saddle has a negative curvature in DFT, and was followed down on both sides. No barrier was searched for between the gas, the bound state and a path's own start. A lower path, or another reaction altogether, may exist.", "warnings": "The optimiser's points go through the program's interface for dynamics, which can warn of a trajectory's energy whenever the search jumps to an unrelated structure. A real change of electronic state at a given structure shows against its single point, and is then listed as a doubt.", "states": "All of these are r²SCAN+rVV10's, unless a key names another method. An atom's number is its place in the cell, and a bonded neighbour is any atom within about 1.3 times the sum of the covalent radii, which at a saddle can be a mere contact. Energies count from the surface before the step, with any arriving gas far away. An imaginary wavenumber is from DFT's curvature along a direction that the optimiser's model gave, so its size is a lower limit. A slab's gap and edges are those of the whole thin slab at its k-points, surface states and underside included, so they aren't the material's own. Where a molecule has no bound empty level, its LUMO is a state of its box. The dipole is the whole cell's, and is positive where its positive end is on top. Lists of vibrations hold the other atoms still, and so can give a smaller imaginary one. Positions are those of the molecule and the atoms that hold it, with the vacuum along +z."}, "known_errors": ["This method's transition states missed our check against measurements: r²SCAN+rVV10 put 18 of 19, mostly of small molecules on silicon and metals, lower against the gas than experiments do, and was off by 0.38 eV on average (76% of their mean size, or 3.7 decades in a rate at 250 °C), and rev-vdW-DF2 by 0.30 eV (59%). A second check judged r²SCAN+rVV10's mean errors by pass marks that we fixed beforehand. Its measurements are mostly of small molecules, and its desorptions mostly of weakly bound ones, near 200 K. The 55 free-energy barriers to desorption from metals were 22% off, mostly too high, which passes, but is no better than guessing one value for all (rev-vdW-DF2 was 30% off, mostly too low, and misses). Without Au and Ag r²SCAN+rVV10's error is 32%, which would miss. The 31 on bare oxides and graphite were 18% off, which passes (rev-vdW-DF2 was 29% off, and misses). The 20 prefactors of desorption were 1.5 decades off, mostly too high, which only just passes, but is no better than guessing one value for all. The 16 free-energy barriers to a first reaction on metals were 26% off, mostly too low, which misses (rev-vdW-DF2 was 26% off, mostly too low, and misses). The 14 free-energy barriers to a layer's decomposition on metals were 51% off, mostly too high, which misses, and is no better than guessing one value for all (rev-vdW-DF2 was 50% off, and misses). The worst was four times too high, in a perfect layer that left its fragments no free site, and 3 more layers gave no value. The 10 chances that a precursor reacts at a collision were 4.2 decades off, too high in 8, which misses, and is no better than guessing one value for all (rev-vdW-DF2 was 4.0 decades off, too high in 8, and misses). About half of those references are our estimates from the dose that saturates a face, whereas the calculation is for its best site. The 12 chances that H₂ or CH₄ reacts at a collision with a metal were 1.6 decades off, too high in 12, which passes (rev-vdW-DF2 was 1.0 decades off, too high in 10, and passes). The 43 full layers' densities were 27% off, which misses. On metals the outcome was right for 42 of 43 molecules that react on heating, and 18 of 27 that leave whole, which misses. Another 5 of its slowest cases hadn't ended. No rate was checked for a precursor of Mo, Ru or Hf, on a native oxide, or for any precursor on a layer.", "In r²SCAN+rVV10, 39 bound states moved by 0.02 eV on average (1% of the binding), and by 0.2 eV at most. The tops of 34 fastest reactions moved by 0.11 eV (11% of the barrier): four were lower by 0.1 to 0.5 eV, and three were higher, the worst by 0.8 and 1.2 eV. Once a slower reaction's top fell by 0.5 eV, which made it the fastest. Both searches share their potentials and their rules for sites, so they can miss the same path.", "Outside the rates, energies are electronic ones, extrapolated to no smearing, with no zero-point, thermal or entropy terms and no spin–orbit coupling. They hold for this slab and coverage, and the slab's size wasn't varied for this case.", "The face is one ideal slab, without steps, defects or impurities other than any that its description names, and it carries one such molecule in each cell.", "These are calculated steps on ideal slabs, and no forecast of whether or where a film grows, even where the methods agree. A rule that we built on such steps called 22 of 50 published cases of selective deposition rightly (44%), where always saying “no selectivity” gets 25.", "The SiOCH slab may not be in its lowest form. "], "doubts": ["This is one patch of 1.5 nm² of one glass, whose sites differ from each other and from other patches'. It has strained small rings, and hollows about 5 Å deep. Its methyls are all on top, where a real low-k film also has them inside, and often pores."], "binding": {"value": {"quantity": "adsorption energy, which is negative where it binds. With its sign turned it's the barrier to desorption, if none lies in the way of adsorption", "eV": {"r²SCAN+rVV10": -0.77, "HSE06-D3(BJ)": -0.86, "optB88-vdW": -0.98, "rev-vdW-DF2": -0.73, "ωB97M-V": -0.82}, "agreement": "The slab's 5 methods with dispersion agree on the sign, and span 0.25 eV, or 32% of r²SCAN+rVV10's value."}, "relaxed_poses_above_the_lowest_in_r²SCAN+rVV10_eV": "0.00, 0.08, 0.08, 0.12, 0.12, 0.14, 0.15. These are the relaxations' own energies, before any search for a lower magnetic state.", "shortest_distances_Å": {"its C to the face's H": 2.15}, "states": {"the surface alone": {"bonded_neighbours_Å": {"H107": "O106 0.96"}, "bader_charges_e": {"H107": 0.61}, "gap_eV": {"r²SCAN+rVV10": 6.29, "HSE06-D3(BJ)": 7.33}, "band_edges_from_the_vacuum_eV": {"r²SCAN+rVV10": {"highest_filled": -7.73, "lowest_empty": -1.43}, "HSE06-D3(BJ)": {"highest_filled": -8.57, "lowest_empty": -1.24}}, "dipole_e_Å": -0.13}, "the free molecule": {"bonded_neighbours_Å": {"C110": "H116 1.06, C111 1.20", "C111": "C110 1.20, C112 1.45"}, "bader_charges_e": {"C110": 0.06, "C111": -0.44}, "homo_lumo_gap_eV": {"r²SCAN+rVV10": 6.46, "HSE06-D3(BJ)": 6.78}}, "the bound molecule": {"bonded_neighbours_Å": {"H107": "O106 0.97", "C110": "H116 1.06, C111 1.21", "C111": "C110 1.21, C112 1.45"}, "bader_charges_e": {"H107": 0.62, "C110": 0.04, "C111": -0.44, "sum over the atoms from the gas": 0.05}, "gap_eV": {"r²SCAN+rVV10": 5.56, "HSE06-D3(BJ)": 6.39}, "dipole_e_Å": -0.13}}, "vibrations": {"method": "r²SCAN+rVV10, harmonic, with imaginary wavenumbers written as negative", "moving_atoms": "C6H10", "zero_point_energy_less_the_reactants_eV": 0.03, "wavenumbers_per_cm": [3460, 3094, 3079, 3061, 3042, 3031, 3014, 3010, 2998, 2993, 2188, 1501, 1490, 1486, 1477, 1446, 1401, 1380, 1347, 1326, 1310, 1268, 1234, 1125, 1122, 1065, 1029, 950, 927, 903, 785, 729, 659, 639, 523, 390, 365, 284, 267, 167, 144, 139, 122, 86, 70, 66, 49, 37]}, "positions_Å": "O106 10.88 12.97 15.92; H107 11.81 12.70 16.06; C110 13.67 11.89 16.77; C111 14.07 12.88 16.20; C112 14.54 14.08 15.55; C113 14.92 15.19 16.53; C114 15.36 16.45 15.79; C115 15.60 17.63 16.73; H116 13.36 11.00 17.26; H117 13.77 14.44 14.86; H118 15.41 13.82 14.92; H119 14.05 15.42 17.16; H120 15.71 14.84 17.19; H121 14.60 16.72 15.05; H122 16.27 16.24 15.21; H123 16.39 17.41 17.45; H124 14.69 17.86 17.30; H125 15.88 18.53 16.18"}, "reactions": [{"sort": "addition of the face's O–H across its C≡C bond", "equation": "O–H* + BuCCH → O–(BuCCH·H)*", "reacting_bonds": {"where_the_path's_search_began": "at an OH bonded to one Si, with that group's own hydrogen", "bonds_to_form": ["H107–C110", "C111–O106"], "bonds_to_break": ["O106–H107"]}, "outcome": "One saddle was found on the path.", "values": [{"quantity": "barrier, from the bound molecule to the highest saddle", "eV": {"r²SCAN+rVV10": 2.03, "HSE06-D3(BJ)": 2.19, "optB88-vdW": 1.93, "rev-vdW-DF2": 1.9, "ωB97M-V": 2.28}, "agreement": "The slab's 5 methods with dispersion span 0.38 eV, or 19% of r²SCAN+rVV10's value."}, {"quantity": "energy of the highest saddle, from the reactants apart", "eV": {"r²SCAN+rVV10": 1.26, "HSE06-D3(BJ)": 1.32, "optB88-vdW": 0.95, "rev-vdW-DF2": 1.17, "ωB97M-V": 1.46}, "agreement": "The slab's 5 methods with dispersion agree on the sign, and span 0.51 eV, or 40% of r²SCAN+rVV10's value."}, {"quantity": "reaction energy with all the products on the surface, from the reactants apart", "eV": {"r²SCAN+rVV10": -1.81, "HSE06-D3(BJ)": -1.93, "optB88-vdW": -1.94, "rev-vdW-DF2": -1.72, "ωB97M-V": -1.77}, "agreement": "The slab's 5 methods with dispersion agree on the sign, and span 0.22 eV, or 12% of r²SCAN+rVV10's value."}], "states": [{"state": "the path's start", "is": "a minimum", "energy_eV": -0.63, "lengths_Å": {"H107–C110": 2.26, "C111–O106": 2.95, "O106–H107": 0.97}, "bonded_neighbours_Å": {"O106": "H107 0.97, Si71 1.60", "H107": "O106 0.97", "C110": "H116 1.06, C111 1.21", "C111": "C110 1.21, C112 1.45"}, "bader_charges_e": {"O106": -1.48, "H107": 0.63, "C110": 0.04, "C111": -0.44, "sum over the atoms from the gas": 0.04}, "gap_eV": {"r²SCAN+rVV10": 5.53, "HSE06-D3(BJ)": 6.36}, "dipole_e_Å": -0.05}, {"state": "the saddle", "is": "a saddle", "energy_eV": 1.26, "lengths_Å": {"H107–C110": 1.19, "C111–O106": 2.27, "O106–H107": 1.53}, "angles_deg": {"O106–H107–C110": 132, "H107–O106–C111": 51}, "imaginary_wavenumber_per_cm": 1125, "bonded_neighbours_Å": {"O106": "Si71 1.58", "H107": "C110 1.19", "C110": "H116 1.07, H107 1.19, C111 1.26", "C111": "C110 1.26, C112 1.42"}, "bader_charges_e": {"O106": -1.49, "H107": 0.4, "C110": 0.14, "C111": -0.39, "sum over the atoms from the gas": 0.33}, "gap_eV": {"r²SCAN+rVV10": 3.35, "HSE06-D3(BJ)": 4.5}, "dipole_e_Å": 0.34}, {"state": "the path's end", "is": "a minimum", "energy_eV": -1.81, "lengths_Å": {"H107–C110": 1.08, "C111–O106": 1.38, "O106–H107": 2.6}, "bonded_neighbours_Å": {"O106": "C111 1.38, Si71 1.61", "H107": "C110 1.08", "C110": "H116 1.08, H107 1.08, C111 1.33", "C111": "C110 1.33, C112 1.49, O106 1.38"}, "bader_charges_e": {"O106": -1.46, "H107": 0.03, "C110": 0.0, "C111": 0.46, "sum over the atoms from the gas": 0.61}, "gap_eV": {"r²SCAN+rVV10": 4.6, "HSE06-D3(BJ)": 5.38}, "dipole_e_Å": -0.15}], "vibrations_at_its_top": {"method": "r²SCAN+rVV10, harmonic, with imaginary wavenumbers written as negative", "moving_atoms": "C6H11O", "zero_point_energy_less_the_reactants_eV": -0.08, "wavenumbers_per_cm": [3292, 3108, 3089, 3083, 3073, 3053, 3024, 3016, 3012, 2935, 2059, 1935, 1497, 1492, 1485, 1469, 1395, 1393, 1384, 1341, 1333, 1288, 1252, 1208, 1122, 1095, 1066, 1034, 971, 922, 909, 904, 855, 828, 771, 730, 609, 565, 498, 382, 347, 314, 272, 267, 200, 161, 135, 111, 100, 85, 65, 37, 36, -1123]}, "positions_Å": {"the saddle": "Si71 10.34 0.72 14.58; O106 11.12 0.90 15.94; H107 11.11 0.03 17.19; C110 11.98 -0.46 17.84; C111 12.87 0.00 17.08; C112 13.96 0.49 16.31; C113 14.13 2.01 16.22; C114 15.46 2.36 15.58; C115 15.68 3.86 15.43; H116 11.96 -1.06 18.74; H117 13.93 0.05 15.31; H118 14.84 0.04 16.81; H119 13.29 2.40 15.64; H120 14.05 2.45 17.22; H121 15.52 1.88 14.60; H122 16.28 1.92 16.17; H123 15.73 4.36 16.41; H124 14.87 4.31 14.86; H125 16.61 4.06 14.89", "the path's end": "Si71 10.30 0.70 14.50; O106 11.10 0.91 15.89; H107 10.73 -0.99 17.62; C110 11.76 -0.78 17.38; C111 12.09 0.16 16.50; C112 13.47 0.51 16.07; C113 13.81 2.00 16.10; C114 15.25 2.24 15.66; C115 15.61 3.72 15.58; H116 12.54 -1.34 17.88; H117 13.59 0.16 15.03; H118 14.18 -0.06 16.66; H119 13.13 2.54 15.43; H120 13.64 2.40 17.10; H121 15.41 1.78 14.68; H122 15.94 1.73 16.34; H123 15.57 4.20 16.56; H124 14.92 4.25 14.91; H125 16.61 3.86 15.17"}}, {"sort": "condensation of its C–H with the face's O–H group", "equation": "OH* + BuCCH → C₆H₉* + H₂O", "reacting_bonds": {"where_the_path's_search_began": "in place of an OH bonded to one Si", "bonds_to_form": ["H116–O106", "Si71–C110"], "bonds_to_break": ["C110–H116", "Si71–O106"]}, "outcome": "One saddle was found on the path.", "values": [{"quantity": "barrier, from the bound molecule to the highest saddle", "eV": {"r²SCAN+rVV10": 2.4, "HSE06-D3(BJ)": 2.51, "optB88-vdW": 2.38, "rev-vdW-DF2": 2.3, "ωB97M-V": 2.65}, "agreement": "The slab's 5 methods with dispersion span 0.35 eV, or 15% of r²SCAN+rVV10's value."}, {"quantity": "energy of the highest saddle, from the reactants apart", "eV": {"r²SCAN+rVV10": 1.63, "HSE06-D3(BJ)": 1.65, "optB88-vdW": 1.4, "rev-vdW-DF2": 1.57, "ωB97M-V": 1.83}, "agreement": "The slab's 5 methods with dispersion agree on the sign, and span 0.43 eV, or 26% of r²SCAN+rVV10's value."}, {"quantity": "reaction energy with all the products on the surface, from the reactants apart", "eV": {"r²SCAN+rVV10": 0.07, "HSE06-D3(BJ)": -0.08, "optB88-vdW": -0.17, "rev-vdW-DF2": 0.05, "ωB97M-V": 0.05}, "agreement": "The slab's 5 methods with dispersion disagree on the sign, and span 0.24 eV, about a value near zero."}, {"quantity": "reaction energy with the by-product in the gas, from the reactants apart", "eV": {"r²SCAN+rVV10": 0.32, "HSE06-D3(BJ)": 0.14, "optB88-vdW": 0.08, "rev-vdW-DF2": 0.25, "ωB97M-V": 0.27}, "agreement": "The slab's 5 methods with dispersion agree on the sign, and span 0.24 eV, or 75% of r²SCAN+rVV10's value."}, {"quantity": "desorption energy of the by-product, which includes the surface's relaxation afterwards, with no barrier searched for", "eV": {"r²SCAN+rVV10": 0.25, "HSE06-D3(BJ)": 0.22, "optB88-vdW": 0.24, "rev-vdW-DF2": 0.2, "ωB97M-V": 0.22}, "agreement": "The slab's 5 methods with dispersion agree on the sign, and span 0.05 eV, or 20% of r²SCAN+rVV10's value."}], "states": [{"state": "the saddle", "is": "a saddle", "energy_eV": 1.63, "lengths_Å": {"H116–O106": 1.38, "Si71–C110": 2.09, "C110–H116": 1.23, "Si71–O106": 1.79}, "angles_deg": {"C110–H116–O106": 133, "Si71–O106–H116": 79, "H116–C110–Si71": 71, "O106–Si71–C110": 76}, "imaginary_wavenumber_per_cm": 598, "bonded_neighbours_Å": {"Si71": "O66 1.66, O65 1.67, O78 1.67, O106 1.79, C110 2.09", "O106": "H107 0.96, Si71 1.79", "C110": "C111 1.23, H116 1.23, Si71 2.09", "H116": "C110 1.23"}, "bader_charges_e": {"Si71": 3.32, "O106": -1.32, "C110": -0.23, "H116": 0.44}, "gap_eV": {"r²SCAN+rVV10": 4.94, "HSE06-D3(BJ)": 5.97}, "dipole_e_Å": 0.25}, {"state": "the path's end", "is": "a minimum", "energy_eV": 0.07, "lengths_Å": {"H116–O106": 0.96, "Si71–C110": 1.79, "C110–H116": 2.73, "Si71–O106": 3.65}, "bonded_neighbours_Å": {"Si71": "O65 1.62, O78 1.62, O66 1.64, C110 1.79", "O106": "H116 0.96, H107 0.96", "C110": "C111 1.21, Si71 1.79", "H116": "O106 0.96"}, "bader_charges_e": {"Si71": 3.3, "O106": -1.16, "C110": -0.45, "H116": 0.57}, "gap_eV": {"r²SCAN+rVV10": 5.66, "HSE06-D3(BJ)": 6.49}, "dipole_e_Å": -0.22}, {"state": "the surface after the step", "is": "a minimum", "lengths_Å": {"Si71–C110": 1.79}, "bonded_neighbours_Å": {"Si71": "O78 1.61, O65 1.62, O66 1.64, C110 1.79", "C110": "C111 1.21, Si71 1.79"}, "bader_charges_e": {"Si71": 3.3, "C110": -0.44}, "gap_eV": {"r²SCAN+rVV10": 5.58, "HSE06-D3(BJ)": 6.38}, "band_edges_from_the_vacuum_eV": {"r²SCAN+rVV10": {"highest_filled": -6.78, "lowest_empty": -1.19}, "HSE06-D3(BJ)": {"highest_filled": -7.36, "lowest_empty": -0.97}}, "dipole_e_Å": 0.02}]}, {"sort": "scission of its C–H bond", "equation": "BuCCH → C₆H₉* + H*, by C–H scission, opening one of the face's Si–O bonds", "reacting_bonds": {"where_the_path's_search_began": "at a C bonded to one C and one H, with the molecule's H brought to an O atom bonded to two Si, and its C to a Si atom bonded to four O, across the bond between those", "bonds_to_form": ["H116–O66", "C110–Si71"], "bonds_to_break": ["C110–H116", "O66–Si71"]}, "outcome": "One saddle was found on the path. The product has a lower form, which a learned potential found and DFT relaxed, and the way to it wasn't calculated. The reaction energy is that form's.", "values": [{"quantity": "barrier, from the bound molecule to the highest saddle", "eV": {"r²SCAN+rVV10": 2.48, "HSE06-D3(BJ)": 2.58, "optB88-vdW": 2.57, "rev-vdW-DF2": 2.4, "ωB97M-V": 2.73}, "agreement": "The slab's 5 methods with dispersion span 0.33 eV, or 13% of r²SCAN+rVV10's value."}, {"quantity": "energy of the highest saddle, from the reactants apart", "eV": {"r²SCAN+rVV10": 1.7, "HSE06-D3(BJ)": 1.71, "optB88-vdW": 1.59, "rev-vdW-DF2": 1.67, "ωB97M-V": 1.9}, "agreement": "The slab's 5 methods with dispersion agree on the sign, and span 0.31 eV, or 18% of r²SCAN+rVV10's value."}, {"quantity": "reaction energy with all the products on the surface, from the reactants apart", "eV": {"r²SCAN+rVV10": -0.42, "HSE06-D3(BJ)": -0.51, "optB88-vdW": -0.54, "rev-vdW-DF2": -0.37, "ωB97M-V": -0.37}, "agreement": "The slab's 5 methods with dispersion agree on the sign, and span 0.17 eV, or 40% of r²SCAN+rVV10's value."}], "states": [{"state": "the saddle", "is": "a saddle", "energy_eV": 1.7, "lengths_Å": {"H116–O66": 1.19, "C110–Si71": 2.11, "C110–H116": 1.37, "O66–Si71": 1.85}, "angles_deg": {"C110–H116–O66": 139, "Si71–O66–H116": 80, "H116–C110–Si71": 67, "O66–Si71–C110": 74}, "imaginary_wavenumber_per_cm": 942, "bonded_neighbours_Å": {"O66": "H116 1.19, Si57 1.67, Si71 1.85", "Si71": "O78 1.63, O106 1.64, O65 1.65, O66 1.85, C110 2.11", "C110": "C111 1.22, H116 1.37, Si71 2.11", "H116": "O66 1.19, C110 1.37"}, "bader_charges_e": {"O66": -1.55, "Si71": 3.31, "C110": -0.23, "H116": 0.52, "sum over the atoms from the gas": -0.09}, "gap_eV": {"r²SCAN+rVV10": 5.32, "HSE06-D3(BJ)": 6.24}, "dipole_e_Å": 0.3}, {"state": "the settled product", "bonded_neighbours_Å": {"O66": "H116 0.97, Si57 1.61", "Si71": "O78 1.60, O65 1.61, O106 1.64, C110 1.80", "C110": "C111 1.21, Si71 1.80", "H116": "O66 0.97"}, "bader_charges_e": {"O66": -1.47, "Si71": 3.3, "C110": -0.45, "H116": 0.62}, "gap_eV": {"r²SCAN+rVV10": 6.02, "HSE06-D3(BJ)": 6.78}, "dipole_e_Å": 0.24}]}], "rates": {"about": "Rates are by transition-state theory, from each named method's energies on r²SCAN+rVV10's structures, with a value for each temperature. The spread is the range of the methods' logarithms. rev-vdW-DF2 and optB88-vdW are close kin, so their agreement shows little. Gases are ideal, with their translation, rigid rotation, symmetry number and spin. Calculated vibrations are r²SCAN+rVV10's harmonic ones, of the whole molecule and of the surface's light atoms that it engages. A small imaginary one counts as real, and any under 50 cm⁻¹ is raised to that. Estimated vibrations come from a rule of ours, which turns a gas's rigid motions into soft vibrations and is fitted to calculated ones, so their prefactors are only typical ones. On 919 calculated states, most of them outside that fit, it misses the free energy's thermal part by 12% on average (about 13-fold in a rate at 280 °C), and by far more with bulky ligands, so it's shifted to match a like calculated state where there is one. Every site is taken to cover 0.2 nm², to match the calculated one, to ignore its neighbours and to trap each molecule that strikes it while it's empty. Desorption follows from that by detailed balance. “At once” marks a constant over kT/h, about 10¹³ s⁻¹, where this theory fails and no spread is given. A reaction's rate is how fast an unreacted site is converted for good, if that were its only reaction. A product can fall back until its by-product leaves, or until a further step uses it up, which is assumed to take a second. Only the time that a site spends unreacted is counted, so a rate can exceed that step's. The rate includes the wait for a molecule, so it can't exceed the collisions, and methods that all reach that limit may still differ on the barrier. Tunnelling, other conformers and a weakly bound molecule's free gliding are left out, so the spread isn't the whole error. These are single steps on an ideal face, and not rates of growth.", "celsius": [150, 250, 350, 450], "gas_pressure_Pa": 10, "log10_collisions_with_a_site_per_second": [4.5, 4.4, 4.4, 4.3], "the_whole_molecule": {"vibrations": "calculated", "entropy_of_adsorption_J_per_mol_K_at_250_C_and_1_bar": -172, "desorption": {"log10_prefactor_per_second_at_250_C": 17.2, "arrhenius_activation_energy_eV_at_250_C": {"r²SCAN+rVV10": 0.66, "rev-vdW-DF2": 0.62, "optB88-vdW": 0.87, "HSE06-D3(BJ)": 0.76, "ωB97M-V": 0.71}, "log10_rate_constant_per_second": {"r²SCAN+rVV10": [9.2, 10.8, 11.8, 12.5], "rev-vdW-DF2": [9.7, 11.2, 12.1, 12.8], "optB88-vdW": [6.8, 8.8, 10.1, 11.1], "HSE06-D3(BJ)": [8.1, 9.9, 11.0, 11.9], "ωB97M-V": [8.6, 10.3, 11.4, 12.1], "spread": [2.9, 2.4, 2.0, 1.7]}}, "log10_share_of_sites_taken_if_it_did_not_react": {"r²SCAN+rVV10": [-4.8, -6.4, -7.4, -8.2], "rev-vdW-DF2": [-5.3, -6.8, -7.8, -8.5], "optB88-vdW": [-2.3, -4.4, -5.7, -6.7], "HSE06-D3(BJ)": [-3.7, -5.5, -6.7, -7.5], "ωB97M-V": [-4.2, -5.9, -7.0, -7.8], "spread": [3.0, 2.4, 2.1, 1.8]}}, "reactions": [{"equation": "O–H* + BuCCH → O–(BuCCH·H)*", "vibrations": "calculated", "over_its_transition_state_from_the_bound_molecule": {"log10_prefactor_per_second_at_250_C": 12.0, "arrhenius_activation_energy_eV_at_250_C": {"r²SCAN+rVV10": 1.91, "rev-vdW-DF2": 1.78, "optB88-vdW": 1.81, "HSE06-D3(BJ)": 2.07, "ωB97M-V": 2.16}, "log10_rate_constant_per_second": {"r²SCAN+rVV10": [-10.8, -6.4, -3.5, -1.3], "rev-vdW-DF2": [-9.3, -5.2, -2.5, -0.5], "optB88-vdW": [-9.6, -5.5, -2.7, -0.6], "HSE06-D3(BJ)": [-12.6, -7.9, -4.8, -2.4], "ωB97M-V": [-13.8, -8.8, -5.5, -3.1], "spread": [4.5, 3.6, 3.0, 2.6]}}, "log10_reverse_rate_constant_per_second": {"r²SCAN+rVV10": [-20.8, -14.2, -9.7, -6.4], "rev-vdW-DF2": [-18.8, -12.5, -8.3, -5.2], "optB88-vdW": [-18.7, -12.4, -8.2, -5.1], "HSE06-D3(BJ)": [-23.0, -15.9, -11.1, -7.6], "ωB97M-V": [-22.7, -15.7, -10.9, -7.5], "spread": [4.3, 3.5, 2.9, 2.5]}, "log10_chance_that_a_colliding_molecule_reacts_before_it_leaves": {"r²SCAN+rVV10": [-20.0, -17.2, -15.3, -13.8], "rev-vdW-DF2": [-19.0, -16.4, -14.6, -13.3], "optB88-vdW": [-16.4, -14.2, -12.8, -11.7], "HSE06-D3(BJ)": [-20.8, -17.8, -15.8, -14.3], "ωB97M-V": [-22.4, -19.1, -16.9, -15.2], "spread": [6.0, 4.9, 4.1, 3.5]}, "log10_rate_per_site_per_second_if_it_were_the_only_reaction": {"r²SCAN+rVV10": [-15.6, -12.8, -10.9, -9.5], "rev-vdW-DF2": [-14.6, -12.0, -10.2, -8.9], "optB88-vdW": [-11.9, -9.8, -8.4, -7.4], "HSE06-D3(BJ)": [-16.3, -13.4, -11.4, -10.0], "ωB97M-V": [-17.9, -14.7, -12.5, -10.9], "spread": [6.0, 4.9, 4.1, 3.5]}}, {"equation": "OH* + BuCCH → C₆H₉* + H₂O", "vibrations": "calculated and estimated", "over_its_transition_state_from_the_bound_molecule": {"log10_prefactor_per_second_at_250_C": 12.0, "log10_rate_constant_per_second": {"r²SCAN+rVV10": [-14.6, -9.5, -6.1, -3.6], "rev-vdW-DF2": [-13.4, -8.5, -5.2, -2.9], "optB88-vdW": [-14.3, -9.2, -5.8, -3.4], "HSE06-D3(BJ)": [-15.9, -10.6, -7.0, -4.3], "ωB97M-V": [-17.5, -11.9, -8.1, -5.3], "spread": [4.1, 3.4, 2.9, 2.4]}}, "log10_rate_per_site_per_second_if_it_were_the_only_reaction": {"r²SCAN+rVV10": [-19.4, -15.9, -13.5, -11.7], "rev-vdW-DF2": [-18.6, -15.3, -13.0, -11.3], "optB88-vdW": [-16.6, -13.6, -11.6, -10.1], "HSE06-D3(BJ)": [-19.6, -16.1, -13.6, -11.9], "ωB97M-V": [-21.7, -17.8, -15.1, -13.1], "spread": [5.1, 4.2, 3.5, 3.0]}}, {"equation": "BuCCH → C₆H₉* + H*, by C–H scission, opening one of the face's Si–O bonds", "note": "By r²SCAN+rVV10 at 450 °C its product mostly falls back, so its rate rests on the assumed further step, and would be higher if that is quicker.", "vibrations": "calculated and estimated", "over_its_transition_state_from_the_bound_molecule": {"log10_prefactor_per_second_at_250_C": 12.0, "log10_rate_constant_per_second": {"r²SCAN+rVV10": [-15.5, -10.2, -6.7, -4.1], "rev-vdW-DF2": [-14.5, -9.4, -6.0, -3.5], "optB88-vdW": [-16.5, -11.1, -7.4, -4.7], "HSE06-D3(BJ)": [-16.7, -11.2, -7.5, -4.8], "ωB97M-V": [-18.4, -12.6, -8.7, -5.8], "spread": [3.9, 3.2, 2.7, 2.3]}}, "log10_rate_per_site_per_second_if_it_were_the_only_reaction": {"r²SCAN+rVV10": [-20.2, -16.6, -14.1, -12.9], "rev-vdW-DF2": [-19.8, -16.2, -13.8, -13.2], "optB88-vdW": [-18.9, -15.5, -13.1, -12.1], "HSE06-D3(BJ)": [-20.3, -16.7, -14.1, -12.6], "ωB97M-V": [-22.6, -18.5, -15.7, -13.8], "spread": [3.7, 3.0, 2.6, 1.7]}}]}, "run_times": ["placing of the adsorbate's starts, by geometry alone: 4 s on 4 vCPUs (Intel Xeon).", "relaxations with a learned potential, and not DFT, 2 runs (125 atoms): 1 to 55 s each on one shared H100.", "anneals by molecular dynamics, and relaxations with a learned potential, and not DFT, 4 runs (122 to 125 atoms): 21 to 80 s each on one shared H100.", "search for poses with the learned potential PET-MAD-S 1.6.0 and D3 (125 atoms): 1,298 s on 16 vCPUs (AMD EPYC).", "r²SCAN+rVV10 relaxation, with the learned potential PET-MAD choosing the steps, 17 runs (109 to 125 atoms): 41 to 776 s each on 16 vCPUs (AMD EPYC, Intel Xeon).", "r²SCAN+rVV10 single point, with a search for lower electronic states, 21 runs (109 to 125 atoms): 48 to 257 s each on 16 vCPUs (AMD EPYC, Intel Xeon).", "r²SCAN+rVV10 relaxation of a molecule in the DFT code, with the learned potential PET-MAD choosing the steps, 2 runs (3 to 16 atoms): 23 to 88 s each on 8 vCPUs (AMD EPYC, Intel Xeon).", "r²SCAN+rVV10 single point of a molecule in the DFT code, with a search for lower electronic states, 2 runs (3 to 16 atoms): 34 to 196 s each on 8 vCPUs (Intel Xeon).", "search for the step's paths with the learned potential PET-MAD and D3(BJ), 3 runs (125 atoms): 2,511 to 3,424 s each on 32 vCPUs (AMD EPYC).", "first guesses at the step's saddles with the learned potential PET-MAD and D3(BJ), 3 runs (125 atoms): 299 to 405 s each on 16 vCPUs (AMD EPYC, Intel Xeon).", "searches for saddles and their ends with a learned potential, and not DFT, 9 runs (125 atoms): 39 to 260 s each on one shared H100.", "turning groups about their bonds, with no energies, 3 runs: 2 s each on 4 vCPUs (AMD EPYC).", "checks of the proposed structures with the learned potential PET-MAD and D3(BJ), 3 runs (125 atoms): 119 to 149 s each on 8 vCPUs (AMD EPYC).", "r²SCAN+rVV10 search for saddles and their ends in the DFT code, with the learned potential PET-MAD choosing the steps, 3 runs (125 atoms): 548 to 2,051 s each on 32 vCPUs (AMD EPYC, Intel Xeon).", "rev-vdW-DF2 single point of a molecule in the DFT code, with a search for lower electronic states, 2 runs (3 to 16 atoms): 11 to 39 s each on 8 vCPUs (AMD EPYC, Intel Xeon).", "optB88-vdW single point of a molecule in the DFT code, with a search for lower electronic states, 2 runs (3 to 16 atoms): 35 to 92 s each on 8 vCPUs (Intel Xeon).", "HSE06-D3(BJ) single point of a molecule in the DFT code, with a search for lower electronic states, 2 runs (3 to 16 atoms): 11 to 118 s each on 8 vCPUs (AMD EPYC, Intel Xeon).", "ωB97M-V single point of a molecule in the DFT code, with a search for lower electronic states, 2 runs (3 to 16 atoms): 143 to 165 s each on 8 vCPUs (Intel Xeon).", "rev-vdW-DF2 single point, with a search for lower electronic states, 3 runs (109 to 125 atoms): 34 to 48 s each on 16 vCPUs (AMD EPYC).", "optB88-vdW single point, with a search for lower electronic states, 3 runs (109 to 125 atoms): 41 to 67 s each on 16 vCPUs (AMD EPYC, Intel Xeon).", "HSE06-D3(BJ) single point, with a search for lower electronic states (109 atoms): 16 s on one H200.", "ωB97M-V single point, with a search for lower electronic states (109 atoms): 32 s on one H200.", "rev-vdW-DF2 single points on 3 structures in the DFT code, with a search for lower electronic states, 2 runs (125 atoms): 204 to 209 s each on 16 vCPUs (Intel Xeon).", "optB88-vdW single points on 3 structures in the DFT code, with a search for lower electronic states, 2 runs (125 atoms): 120 to 144 s each on 16 vCPUs (AMD EPYC).", "HSE06-D3(BJ) single points on 3 structures in the DFT code, with a search for lower electronic states, 2 runs (125 atoms): 42 to 43 s each on one H100.", "ωB97M-V single points on 3 structures in the DFT code, with a search for lower electronic states, 2 runs (125 atoms): 104 to 107 s each on one H100.", "rev-vdW-DF2 single points on 4 structures in the DFT code, with a search for lower electronic states (125 atoms): 203 s on 16 vCPUs (AMD EPYC).", "optB88-vdW single points on 4 structures in the DFT code, with a search for lower electronic states (125 atoms): 389 s on 16 vCPUs (Intel Xeon).", "HSE06-D3(BJ) single points on 4 structures in the DFT code, with a search for lower electronic states (125 atoms): 69 s on one H100.", "ωB97M-V single points on 4 structures in the DFT code, with a search for lower electronic states (125 atoms): 120 s on one H100.", "HSE06-D3(BJ) single point, with a search for lower electronic states (125 atoms): 21 s on one H100.", "ωB97M-V single point, with a search for lower electronic states (125 atoms): 37 s on one H100.", "r²SCAN+rVV10 force constants by finite differences in the DFT code, 9 runs (109 to 125 atoms): 140 to 1,211 s each on 16 vCPUs (AMD EPYC, Intel Xeon).", "r²SCAN+rVV10 force constants by finite differences in the DFT code (16 atoms): 620 s on 8 vCPUs (Intel Xeon).", "HSE06-D3(BJ) single point, with a search for lower electronic states (125 atoms): 266 s on 16 vCPUs (Intel Xeon).", "ωB97M-V single point, with a search for lower electronic states (125 atoms): 969 s on 16 vCPUs (Intel Xeon)."]}